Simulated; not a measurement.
{"formula": "Ba3Er2P4S16", "space_group": "Pbcn", "property": "relaxed structure and ground state", "method": {"name": "PBE", "program": "our DFT code", "in_general": "The crystal is relaxed with density functional theory in our DFT code, a plane-wave PAW code, using PBE, a GGA functional, with spin. DFT starts from a learned potential's guess (PET-MAD or PET-OMat) where that lies near the starting structure, and from the starting structure too where the guess goes far. A few collinear magnetic orders are tried wherever a moment survives, and the relaxation keeps the starting symmetry unless such an order lowers it. All this is at 0 K, for perfectly ordered crystals, without zero-point energy, spin–orbit coupling, a Hubbard U or long-range dispersion forces.", "caveats": ["Holding 4f in the core can leave false steps in formation energy against La and Lu, which keep it in the valence. We haven't measured them in PBE. A frozen 4f shell overstates the lanthanides' contraction. In our r²SCAN tests against measured cells, insulators' volumes were typically 2% too large with Pr or Nd and 1 to 2% too small with Dy to Tm, against 0.5% too large with Y, La or Lu.", "Our PAW files hold the 4f electrons of Er in the core, as those of a trivalent ion, so its 4f moments and levels are left out unless a method treats that shell by name."]}, "notes": ["Er is calculated as trivalent, with its 4f electrons held in the core, so their moment and levels are left out. Its PAW file is pslibrary's, regenerated by Quantum ESPRESSO 7.5's atomic code with an added f projector that was set by agreement with VASP.", "Holding 4f in the core can leave false steps in formation energy against La and Lu, which keep it in the valence. We haven't measured them in PBE. A frozen 4f shell overstates the lanthanides' contraction. In our r²SCAN tests against measured cells, insulators' volumes were typically 2% too large with Pr or Nd and 1 to 2% too small with Dy to Tm, against 0.5% too large with Y, La or Lu."], "structure": {"cell": {"a": 19.385, "b": 10.408, "c": 12.736}, "sites": [["Ba", "4c", 0, 0.1139, 0.25], ["Ba", "8d", 0.2263, 0.2085, 0.6038], ["Er", "8d", 0.0729, 0.3735, 0.887], ["P", "8d", 0.1019, 0.4949, 0.14], ["P", "8d", 0.1311, 0.0666, 0.9501], ["S", "8d", 0.0161, 0.3878, 0.0979], ["S", "8d", 0.032, 0.1237, 0.9144], ["S", "8d", 0.0677, 0.3212, 0.6707], ["S", "8d", 0.1481, 0.0718, 0.1111], ["S", "8d", 0.1496, 0.1112, 0.3914], ["S", "8d", 0.1511, 0.4344, 0.2704], ["S", "8d", 0.1664, 0.4953, 0.5133], ["S", "8d", 0.1907, 0.2134, 0.8843]], "relaxed_in": "PBE", "starting_structure": "a measured one from the Crystallography Open Database", "before_relaxation": {"space_group": "Pbcn", "cell": {"a": 19.078, "b": 10.241, "c": 12.568}, "sites": [["Ba", "4c", 0, 0.1194, 0.25], ["Ba", "8d", 0.2274, 0.2111, 0.6118], ["Er", "8d", 0.0734, 0.3715, 0.8872], ["P", "8d", 0.1023, 0.4947, 0.1401], ["P", "8d", 0.1311, 0.062, 0.9516], ["S", "8d", 0.0155, 0.3874, 0.0987], ["S", "8d", 0.0315, 0.1196, 0.9151], ["S", "8d", 0.0689, 0.3196, 0.6696], ["S", "8d", 0.1469, 0.0697, 0.1135], ["S", "8d", 0.15, 0.1176, 0.3943], ["S", "8d", 0.1518, 0.4326, 0.2702], ["S", "8d", 0.1676, 0.4948, 0.5137], ["S", "8d", 0.192, 0.2083, 0.8853]]}}, "values": {"volume_Å3_per_atom": 25.69, "density_g_per_cm3": 3.58, "formation_energy_eV_per_atom": -1.187, "band_gap_eV": 2.37, "least_direct_gap_eV": 2.39, "magnetic_order_without_4f_moments": "none"}, "measured": ["The calculation began from the structure of COD 4000671 (Klawitter et al., Chemistry of Materials, 2005, doi:10.1021/cm051860n)."], "notes_on_the_results": {"notes": ["Relaxed Ba₃Er₂P₄S₁₆: space group Pbcn, 100 atoms in the primitive cell, 25.69 Å³ per atom, 3.58 g/cm³", "Neighbours: Ba1 has 8 S at 3.30 to 3.46 Å [distorted BaS₈ cube]. Ba2 has 9 S at 3.25 to 3.64 Å. Er has 8 S at 2.74 to 3.03 Å. P1 and P2 have 4 S at 2.01 to 2.09 Å. S1 and S3 have 1 P at 2.06 to 2.07 Å, 2 Er at 2.81 to 3.03 Å and 1 Ba at 3.40 to 3.46 Å. S2 and S6 have 1 P at 2.01 to 2.06 Å, 1 Er at 2.74 to 2.92 Å and 1 Ba at 3.30 to 3.52 Å. S4 has 1 P at 2.08 Å and 3 Ba (1 at 3.29, 1 at 3.34 and 1 at 3.40 Å). S5 has 1 P at 2.03 Å and 2 Ba at 3.25 and 3.41 Å. S7 and S8 have 1 P at 2.04 to 2.09 Å, 1 Er at 2.78 to 2.83 Å and 2 Ba at 3.25 to 3.64 Å. The shortest Ba–P distance is 3.93 Å.", "Formation energy: −1.187 eV per atom, from bcc Ba (space group Im-3m), hcp Er (space group P6_3/mmc), black P (space group Cmce; measured enthalpies usually start from red P or else from white P, which lies higher) and orthorhombic S₈ (space group Fddd).", "Magnetism: no moments survive from a start with parallel spins. Er's 4f moment is left out, since its 4f electrons are held in the core.", "Band gap (PBE): 2.37 eV, indirect, from Γ to a point near k = (0.06, 0.31, 0.22). At their nearest, the two edges' k-points lie 0.22 Å⁻¹ apart. The least direct gap is 2.39 eV, at a point near k = (0, 0, 0.17). Here k is in the reciprocal axes of the conventional cell."]}, "run_times": {"this_calculation": ["The learned potential PET-OMat, first guess at the structure, which DFT may not use (100 atoms): 16 s on 4 vCPUs (AMD EPYC).", "Our DFT code, PBE single point, 2 runs (100 atoms): 2.5 min (18 k-points) and 3.4 min (4 k-points, spin-polarised) on 16 vCPUs (Intel Xeon).", "Our DFT code, PBE relaxation (100 atoms, 4 k-points, 6 steps): 9.1 min on 16 vCPUs (Intel Xeon).", "Our DFT code, PBE single point with band energies, 3 runs (100 atoms, 4 k-points): from 7.3 min (bands at 20 k-points) to 18 min (bands at 36 k-points) on 16 vCPUs (Intel Xeon), summing to 33 min.", "Together these used 13 vCPU-hours."]}}